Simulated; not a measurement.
{"formula": "Ca2Pt7AlAs3", "space_group": "I-4m2", "property": "plasma frequency and Fermi velocity", "method": {"name": "r²SCAN", "program": "The DFT code and BoltzTraP2 26.3.1", "known_error": "In our tests on 28 metals, its plasma frequencies missed the measured ones by 13% in the median and were mostly too high, most of all in the magnets Fe and FeSn, at 1.7 and 2.6 times the measured."}, "notes": ["BoltzTraP2 interpolated the bands from 106 irreducible k-points. The sums over the Fermi surface are at 300 K, without spin–orbit coupling. The plasma frequency is Drude's, unscreened. All electrons are taken to have one mean free path λ, which isn't calculated. Correlations that make electrons heavier are left out."], "structure": {"cell": {"a": 4.06, "c": 28.258}, "sites": [["Ca", "4e", 0, 0, 0.3357], ["Pt", "2a", 0, 0, 0], ["Pt", "4e", 0, 0, 0.203], ["Pt", "4f", 0, 0.5, 0.0656], ["Pt", "4f", 0, 0.5, 0.568], ["Al", "2b", 0, 0, 0.5], ["As", "2c", 0, 0.5, 0.25], ["As", "4e", 0, 0, 0.1188]], "relaxed_in": "r²SCAN", "starting_structure": "a calculated one, made by putting other elements into a structure from the Materials Project or the Crystallography Open Database and relaxing it with the learned potential PET-OMat"}, "values": {"plasma_frequency_eV": 2.27, "rms_fermi_velocity_1e5_m_per_s": 3.32, "resistivity_times_mean_free_path_1e-16_ohm_m2": 35.6, "lowest_plasma_frequency_eV": 1.47, "highest_plasma_frequency_eV": 2.58, "resistivity_times_mean_free_path_along_best_axis_1e-16_ohm_m2": 26.9, "resistivity_times_mean_free_path_along_worst_axis_1e-16_ohm_m2": 99.0}, "ground_state": {"method": "r²SCAN", "program": "dft", "energy_above_hull_meV_per_atom": 24, "magnetic_order": "none"}, "notes_on_the_results": {"notes": ["The plasma frequency is 2.58 eV in the ab plane and 1.47 along c, with a root mean square of 2.27. On their own k-mesh, these sums have 0.32 states per eV and atom at the Fermi level.", "The resistivity times λ is 26.9 × 10⁻¹⁶ Ω m² in the ab plane and 99.0 along c, with a harmonic mean of 35.6."]}, "run_times": {"this_property": ["r²SCAN single point with band energies (13 atoms, 200 k-points, bands at 45 k-points): 42 s on 4 vCPUs (AMD EPYC).", "r²SCAN single point with band energies, 2 runs (13 atoms, 200 k-points): 17 s (bands at 106 k-points) and 48 s (bands at 320 k-points) on 16 vCPUs (AMD EPYC).", "BoltzTraP2, band interpolation and Boltzmann transport, 2 runs (13 atoms, 9 bands): 3 s (45 irreducible k-points) and 3 s (106 irreducible k-points) on 4 vCPUs (Intel Xeon).", "Together these used 21 vCPU-minutes."]}}